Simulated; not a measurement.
{"formula": "Nd2USe5", "space_group": "Pnma", "property": "band gap", "method": {"name": "HSE06, without phonons or spin–orbit coupling", "program": "our DFT code", "known_error": "We have no test on such magnets, and in our tests on four magnetic dioxides of actinides HSE06 missed the measured gap by 0.3 eV on average."}, "notes": ["Real 4f levels can lie within the gap, and absorb light below it.", "HSE06 with spin–orbit coupling isn't set up here for magnets.", "Spin–orbit coupling, which is left out, splits a partly filled f shell, and may change this gap markedly.", "The remaining notes are on the crystal's structure and ground state.", "Nd is calculated as trivalent, with its 4f electrons held in the core, so their moment and levels are left out. Its PAW file is pslibrary's, regenerated with an added f projector that was set by agreement with VASP.", "A partly filled 5f shell has several states in r²SCAN, and a calculation can end in one that is up to 0.1 eV per atom above the lowest, with another gap and another ranking of the magnetic orders.", "The ground state's moments on uranium are the spins alone, without the orbital moments that spin–orbit coupling brings. The real moments on uranium, and their order, may be quite different, or they may vanish.", "r²SCAN puts the filled 5f levels of uranium too high and the empty ones too low, so the real gap may be much wider than r²SCAN's.", "r²SCAN+rVV10 can choose the wrong magnetic order, or give one to a crystal that really has none."], "caution": "The crystal's structure or ground state is in some doubt; see the notes after the results.", "values": {"band_gap_eV": 1.43, "gap_type": "direct", "valence_top_at": "Γ", "conduction_bottom_at": "Γ", "least_direct_gap_eV": 1.43, "band_gap_with_spin_orbit_eV": null}, "structure": {"cell": {"a": 12.352, "b": 8.44, "c": 7.851}, "sites": [["Nd", "8d", 0.178, 0.001, 0.0226], ["U", "4c", 0.4894, 0.25, 0.0763], ["Se", "4c", 0.2153, 0.25, 0.3023], ["Se", "4c", 0.3157, 0.25, 0.8286], ["Se", "4c", 0.4995, 0.25, 0.459], ["Se", "8d", 0.0955, 0.0444, 0.6641]], "relaxed_in": "r²SCAN+rVV10", "starting_structure": "a calculated one from the Materials Project"}, "ground_state": {"method": "r²SCAN+rVV10", "program": "our DFT code", "energy_above_hull_meV_per_atom": 0, "band_gap_eV": 0.3, "magnetic_order_without_4f_moments": "antiferromagnetic", "kind_of_order_is_decided_in_this_method": false}, "notes_on_the_results": {"notes": ["The remaining notes are on the crystal's structure and ground state.", "The magnetic order is undecided, since the lowest states are too close to rank with confidence.", "The gap depends on the order: in r²SCAN+rVV10 and on the same k-points, another state, with a net moment of 2.0 μB per formula unit, has a gap that is 0.09 eV narrower.", "A further run in VASP shows that spin–orbit coupling may open, close or invert a gap in the ground state."]}, "run_times": {"this_property": ["Our DFT code, HSE06 single point with band energies, 2 runs (32 atoms, 8 k-points, bands at 4 k-points, spin-polarised): 24 to 38 min each on 32 vCPUs (AMD EPYC).", "Our DFT code, PBEsol+U single point, 2 runs (32 atoms, 4 k-points, spin-polarised): 54 to 94 s each on 4 vCPUs (AMD EPYC).", "Our DFT code, PBEsol+U search for the lowest filling of the orbitals (32 atoms, 4 k-points, spin-polarised, light settings): 7.0 min on 16 vCPUs (AMD EPYC).", "Together these used 35 vCPU-hours."]}}